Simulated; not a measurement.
{"material": "amorphous SiO₂/largely crystalline HfO₂ with an oxide layer of 50% Gd and 50% Zr", "family": "dipole layers between amorphous silica and largely crystalline hafnia", "design": {"dopant": "Gd", "codopant": "Zr", "share": 50}, "added_cations_1e14_per_cm2": {"Gd": 3.63, "Zr": 3.63}, "method": "Learned potentials made this structure. NEP89 quenched the two films, and PET-MAD relaxed them, and then, with every mass set to 25 u, melted the middle of the stack at 5000 K, held it at 3200 K for 4.5 ps, cooled it to 1400 K in 9 ps and then to 100 K, and relaxed it. r²SCAN in VASP at 420 eV (PAW, Γ point, dipole correction) then relaxed it for up to 12 steps, towards 0.12 eV/Å. Atoms tagged 0 stayed where the potentials put them, and those tagged 2 moved as one body. A threshold shift is the vacuum step of a blank, which is the same stack with a layer of HfO₂, less this stack's. The learned potential is poor for open 4f shells, so it melted Y in place of Gd, and only the DFT relaxation tells the two apart. There Gd is trivalent, with its 4f electrons held in the core, so their levels are left out of the gap. Our DFT code has no PAW file of Eu, Gd or Yb with 4f in the core, so VASP calculated these cells. The undoped ones are our DFT code's.", "check_against_measurements": "This method missed its check: for six elements, differences between mean shifts were 0.32 V off, where 0.25 was allowed and predicting no change gives 0.44. That supports a large change's direction, and not its size. The other quantities are unchecked. Measured with Gd alone, in other stacks: about −0.35 V from a cap of unknown dose, though +0.11 V without the gate's silicon overlayer (Caraveo-Frescas et al., Applied Physics Letters, 2012). No measured shift was compared for Zr.", "limits": "There is no silicon channel, gate metal or fixed charge, and the layer was put at the interface by hand. The potentials have no explicit long-range electrostatics. PET-MAD's energies favour large dipoles more than r²SCAN's do, so it probably exaggerates differences between layers. The slab's free faces can set its gap. The melt's height is fixed by an assumed volume for each oxide, which the added thickness mostly repeats.", "note": "This is one small glass. Its step scatters from glass to glass by 0.6 to 1.2 V, depending on the layer, so only the mean of many is a prediction. A state's shares are of its weight inside VASP's PAW spheres, and another division would give other shares.", "zero_of_the_shifts": "The blank only adds HfO₂ to HfO₂, which should shift nothing, yet its vacuum step lies 0.26 ± 0.05 V from that of the stack with no layer, for an unknown cause. So the zero of these shifts is unsure by about that much, and those from the blank were mostly more negative than the measured ones. This layer's mean shift is negative from the blank and positive from the stack with no layer, so the calculation doesn't show which way it moves a threshold.", "threshold_shift_of_all_cells_V": {"mean": -0.202, "standard_error": 0.063, "cells": 128, "mean_from_the_stack_with_no_layer": 0.063}, "r2SCAN": {"vacuum_step_hafnia_less_silica_eV": -0.461, "slab_gap_eV": 3.867, "highest_filled_state_shares": {"O": 0.93, "Si": 0.0, "Hf": 0.07, "Zr": 0.0, "Gd": 0.0}, "lowest_empty_state_shares": {"O": 0.13, "Si": 0.01, "Hf": 0.02, "Zr": 0.82, "Gd": 0.02}, "threshold_shift_V": -0.507, "largest_force_left_eV_per_angstrom": 0.113, "dopants": {"Gd": {"effective_coordination_number": 5.19, "oxygen_bond_angstrom": 2.289, "share_of_its_oxygens_on_Si": 0.42, "share_of_its_oxygens_on_Hf": 0.47}, "Zr": {"effective_coordination_number": 4.74, "oxygen_bond_angstrom": 2.063, "share_of_its_oxygens_on_Si": 0.41, "share_of_its_oxygens_on_Hf": 0.41}}, "Si_O_Si_bridges": 42, "oxygens_on_one_Si": 12, "O_O_bonds": 0}, "structure_from_the_learned_potentials": {"cell_angstrom": [10.5, 10.5, 29.0], "elements": "O O O Si O O Si O O Si Si Si O O Si Si O Si O Si O Si Si Si O O Si O Si O O O Si Si O O Si O O Si O O Si O O O O O O O O O O Si O Si Si O O Si O O O O O O O O Si O O O O Hf Hf O O O O O O O O Hf Hf O O Hf O O O Hf O O O O Hf Hf O O O O Hf O Hf O O O Hf O Hf Hf O O O O O Hf Hf Hf O O O Hf Hf O O Hf O Hf O O O Hf O Hf O O O O Hf O Hf O Zr Gd O O O Gd O Gd O O O O O O O Zr O O Zr O Gd Zr", "tags": "0110111100111100010000100000110111010111101111010000110011100111100010102121122122212112121111111122221112222122121112211221221112222211211222111111111111111111111111", "positions_angstrom": [[9.99, 1.163, 5.199], [6.355, 1.485, 10.485], [1.801, 3.604, 12.259], [6.334, 0.602, 6.989], [10.051, 8.324, 9.194], [8.361, 5.295, 12.839], [9.696, 2.207, 13.935], [5.275, 10.388, 15.109], [8.33, 4.993, 7.692], [7.31, 4.896, 8.956], [9.969, 3.338, 8.951], [4.571, 8.665, 9.773], [8.504, 10.212, 10.409], [0.132, 2.638, 10.255], [10.016, 8.405, 7.58], [2.273, 7.023, 6.809], [2.165, 5.665, 5.911], [7.18, 5.303, 11.77], [5.89, 4.426, 8.275], [10.462, 2.546, 5.988], [2.137, 4.033, 7.981], [7.879, 7.685, 5.766], [3.127, 4.283, 11.595], [8.198, 4.75, 6.075], [9.816, 9.944, 7.079], [5.176, 10.099, 6.437], [4.969, 8.501, 6.659], [7.59, 0.715, 5.971], [5.688, 2.51, 11.57], [7.332, 5.868, 10.213], [8.616, 7.689, 7.203], [4.243, 3.188, 11.209], [1.063, 2.321, 11.514], [9.822, 9.188, 10.56], [2.608, 6.528, 8.334], [6.619, 3.809, 11.614], [9.007, 10.452, 5.754], [2.264, 1.399, 10.97], [2.544, 5.08, 10.346], [6.992, 0.083, 9.962], [3.032, 9.838, 12.308], [3.49, 7.952, 6.215], [4.582, 6.782, 12.356], [9.59, 8.362, 11.902], [8.37, 3.516, 9.396], [10.168, 9.062, 16.049], [8.546, 9.016, 5.002], [0.167, 1.739, 12.736], [6.987, 0.029, 8.354], [0.841, 7.789, 6.858], [8.214, 6.169, 5.232], [1.482, 3.083, 5.628], [4.32, 7.497, 10.897], [4.383, 0.253, 16.432], [6.249, 7.796, 5.921], [5.566, 3.624, 6.876], [1.784, 5.224, 8.964], [6.119, 6.329, 12.398], [0.749, 9.949, 10.719], [2.477, 4.132, 6.396], [10.492, 2.224, 7.571], [5.539, 1.625, 12.929], [5.852, 9.477, 10.51], [3.264, 9.643, 9.73], [3.662, 5.461, 12.572], [5.664, 2.043, 7.189], [4.088, 3.887, 6.248], [4.992, 8.235, 8.248], [2.32, 10.268, 10.952], [6.736, 4.058, 5.828], [0.167, 4.9, 9.019], [9.41, 3.754, 5.645], [3.563, 0.334, 21.984], [1.124, 2.306, 18.632], [2.151, 5.591, 22.469], [7.607, 2.037, 20.318], [5.263, 0.146, 17.873], [8.772, 2.092, 23.948], [8.773, 9.088, 23.95], [0.074, 4.288, 19.115], [1.036, 0.341, 22.184], [6.287, 3.842, 22.184], [0.714, 9.092, 23.996], [9.221, 0.27, 16.833], [10.067, 0.34, 23.576], [10.2, 10.084, 18.606], [2.876, 4.281, 15.111], [2.152, 9.091, 22.469], [4.911, 5.446, 19.865], [8.772, 5.592, 23.951], [2.359, 0.653, 18.391], [8.84, 3.773, 19.897], [4.991, 5.728, 16.559], [4.95, 1.966, 19.84], [7.625, 5.388, 20.074], [6.373, 3.826, 15.013], [6.59, 9.115, 18.709], [6.502, 1.997, 18.441], [8.815, 7.335, 21.991], [3.522, 9.088, 23.942], [8.815, 0.336, 21.993], [0.713, 2.092, 23.997], [3.973, 7.31, 19.851], [5.748, 7.33, 18.524], [9.308, 7.227, 16.81], [6.288, 0.343, 22.183], [3.562, 3.838, 21.986], [1.034, 3.841, 22.181], [4.815, 7.341, 23.571], [7.879, 5.727, 16.758], [7.403, 9.092, 22.476], [2.15, 2.092, 22.468], [7.706, 9.207, 20.34], [5.961, 2.091, 23.997], [2.402, 5.67, 20.297], [7.328, 9.935, 13.594], [4.921, 9.184, 19.995], [4.814, 0.34, 23.569], [10.067, 3.84, 23.575], [1.342, 5.701, 18.51], [2.428, 2.17, 20.385], [1.037, 7.34, 22.183], [6.288, 7.342, 22.185], [3.832, 3.747, 19.824], [4.815, 3.84, 23.57], [5.962, 5.59, 23.998], [7.818, 0.4, 18.438], [9.046, 0.327, 20.011], [7.744, 3.55, 18.229], [7.402, 2.092, 22.475], [3.52, 2.089, 23.939], [3.522, 5.592, 23.94], [0.715, 5.59, 23.995], [10.067, 7.34, 23.575], [2.412, 9.05, 20.184], [6.438, 5.391, 18.295], [3.564, 7.336, 21.984], [10.462, 1.761, 17.113], [0.106, 7.298, 18.378], [8.812, 3.839, 21.993], [7.402, 5.592, 22.477], [5.962, 9.093, 23.997], [3.667, 0.319, 19.889], [7.875, 8.592, 17.197], [7.0, 1.232, 14.469], [5.034, 9.818, 12.98], [10.173, 2.0, 20.01], [0.499, 5.434, 16.639], [2.878, 7.175, 18.086], [1.532, 9.093, 18.006], [4.492, 7.764, 13.633], [3.822, 7.425, 15.816], [4.11, 1.835, 16.288], [1.973, 6.992, 14.908], [9.37, 0.797, 14.735], [5.251, 3.657, 18.025], [8.183, 2.651, 13.548], [2.518, 3.848, 18.252], [9.278, 6.702, 14.811], [8.198, 4.743, 14.774], [7.365, 1.438, 16.388], [10.097, 3.643, 14.661], [4.586, 3.836, 16.004], [3.311, 9.517, 16.501], [9.208, 8.832, 13.897], [1.215, 5.235, 14.858]]}, "structure_after_r2SCAN": {"cell_angstrom": [10.5, 10.5, 29.0], "elements": "O O O Si O O Si O O Si Si Si O O Si Si O Si O Si O Si Si Si O O Si O Si O O O Si Si O O Si O O Si O O Si O O O O O O O O O O Si O Si Si O O Si O O O O O O O O Si O O O O Hf Hf O O O O O O O O Hf Hf O O Hf O O O Hf O O O O Hf Hf O O O O Hf O Hf O O O Hf O Hf Hf O O O O O Hf Hf Hf O O O Hf Hf O O Hf O Hf O O O Hf O Hf O O O O Hf O Hf O Zr Gd O O O Gd O Gd O O O O O O O Zr O O Zr O Gd Zr", "tags": "0110111100111100010000100000110111010111101111010000110011100111100010102121122122212112121111111122221112222122121112211221221112222211211222111111111111111111111111", "positions_angstrom": [[9.99, 1.163, 5.199], [6.421, 1.456, 10.468], [1.849, 3.51, 12.231], [6.334, 0.602, 6.989], [10.087, 8.292, 9.178], [8.364, 5.214, 12.878], [9.769, 2.09, 13.951], [5.349, 10.339, 15.064], [8.33, 4.993, 7.692], [7.31, 4.896, 8.956], [9.972, 3.33, 8.956], [4.56, 8.626, 9.775], [8.498, 10.108, 10.412], [0.136, 2.612, 10.245], [10.016, 8.405, 7.58], [2.273, 7.023, 6.809], [2.165, 5.665, 5.911], [7.211, 5.261, 11.785], [5.89, 4.426, 8.275], [10.462, 2.546, 5.988], [2.137, 4.033, 7.981], [7.879, 7.685, 5.766], [3.17, 4.183, 11.556], [8.198, 4.75, 6.075], [9.816, 9.944, 7.079], [5.176, 10.099, 6.437], [4.969, 8.501, 6.659], [7.59, 0.715, 5.971], [5.737, 2.447, 11.569], [7.363, 5.843, 10.228], [8.616, 7.689, 7.203], [4.273, 3.072, 11.177], [1.076, 2.251, 11.486], [9.813, 9.089, 10.57], [2.608, 6.528, 8.334], [6.617, 3.783, 11.609], [9.007, 10.452, 5.754], [2.249, 1.32, 10.896], [2.576, 5.018, 10.332], [7.005, 0.035, 9.961], [3.013, 9.787, 12.32], [3.49, 7.952, 6.215], [4.603, 6.694, 12.333], [9.576, 8.171, 11.846], [8.372, 3.512, 9.386], [10.254, 8.892, 16.068], [8.546, 9.016, 5.002], [0.198, 1.654, 12.706], [6.987, 0.029, 8.354], [0.841, 7.789, 6.858], [8.214, 6.169, 5.232], [1.482, 3.083, 5.628], [4.342, 7.443, 10.888], [4.423, 0.124, 16.389], [6.249, 7.796, 5.921], [5.566, 3.624, 6.876], [1.79, 5.216, 8.974], [6.158, 6.31, 12.387], [0.719, 9.866, 10.798], [2.477, 4.132, 6.396], [10.492, 2.224, 7.571], [5.621, 1.536, 12.906], [5.834, 9.456, 10.49], [3.224, 9.558, 9.731], [3.734, 5.344, 12.528], [5.664, 2.043, 7.189], [4.088, 3.887, 6.248], [4.992, 8.235, 8.248], [2.296, 10.192, 10.961], [6.736, 4.058, 5.828], [0.174, 4.89, 9.032], [9.41, 3.754, 5.645], [3.674, 0.151, 21.927], [1.204, 2.144, 18.606], [2.262, 5.408, 22.412], [7.692, 1.861, 20.271], [5.346, 0.022, 17.794], [8.883, 1.909, 23.892], [8.884, 8.905, 23.893], [0.154, 4.105, 19.076], [1.147, 0.158, 22.127], [6.398, 3.659, 22.127], [0.825, 8.909, 23.939], [9.302, 0.095, 16.817], [10.178, 0.157, 23.519], [10.256, 9.906, 18.577], [2.979, 4.606, 15.217], [2.263, 8.907, 22.412], [4.985, 5.258, 19.808], [8.884, 5.409, 23.894], [2.443, 0.492, 18.357], [8.921, 3.588, 19.857], [5.154, 5.56, 16.612], [5.027, 1.78, 19.798], [7.721, 5.195, 20.056], [6.379, 3.671, 15.014], [6.667, 8.954, 18.657], [6.586, 1.828, 18.417], [8.926, 7.152, 21.934], [3.633, 8.905, 23.885], [8.926, 0.153, 21.936], [0.824, 1.908, 23.94], [4.083, 7.14, 19.81], [5.87, 7.152, 18.557], [9.411, 7.054, 16.816], [6.399, 0.16, 22.126], [3.673, 3.655, 21.929], [1.145, 3.658, 22.124], [4.926, 7.158, 23.514], [7.979, 5.563, 16.73], [7.514, 8.909, 22.42], [2.261, 1.909, 22.411], [7.775, 9.042, 20.284], [6.072, 1.908, 23.94], [2.497, 5.482, 20.266], [7.426, 9.778, 13.601], [4.996, 9.034, 19.903], [4.926, 0.157, 23.512], [10.178, 3.657, 23.518], [1.413, 5.532, 18.526], [2.508, 2.009, 20.331], [1.148, 7.157, 22.126], [6.399, 7.159, 22.128], [3.915, 3.565, 19.78], [4.926, 3.657, 23.513], [6.073, 5.407, 23.941], [7.885, 0.233, 18.393], [9.104, 0.156, 19.964], [7.811, 3.387, 18.196], [7.513, 1.909, 22.418], [3.631, 1.906, 23.882], [3.633, 5.409, 23.884], [0.826, 5.406, 23.938], [10.178, 7.157, 23.518], [2.518, 8.877, 20.146], [6.511, 5.209, 18.277], [3.675, 7.153, 21.927], [10.548, 1.572, 17.097], [0.17, 7.116, 18.4], [8.923, 3.656, 21.936], [7.513, 5.408, 22.42], [6.073, 8.91, 23.94], [3.743, 0.147, 19.85], [7.97, 8.42, 17.171], [7.075, 1.075, 14.459], [5.052, 9.705, 12.976], [10.242, 1.82, 19.946], [0.56, 5.337, 16.656], [2.954, 6.974, 18.063], [1.61, 8.928, 17.939], [4.456, 7.645, 13.622], [3.773, 7.123, 15.772], [4.064, 1.699, 16.218], [1.812, 7.064, 14.835], [9.467, 0.664, 14.726], [5.319, 3.463, 18.004], [8.249, 2.547, 13.578], [2.597, 3.692, 18.208], [9.459, 6.488, 14.82], [8.22, 4.56, 14.798], [7.461, 1.296, 16.364], [10.174, 3.523, 14.671], [4.591, 3.712, 16.024], [3.42, 9.33, 16.425], [9.323, 8.649, 13.892], [1.138, 5.278, 14.828]]}, "run_times": ["melt and quench of 2 cells with the learned potential PET-MAD, 64 runs (166 atoms): 2,068 to 4,930 s each on 4 vCPUs (AMD EPYC, Intel Xeon).", "r²SCAN relaxation in VASP, 128 runs (166 atoms): 1,004 to 11,550 s each on 16 vCPUs (AMD EPYC, Intel Xeon).", "HSE06 single point in VASP, 4 runs (166 atoms): 1,607 to 2,056 s each on 16 vCPUs (AMD EPYC, Intel Xeon)."]}